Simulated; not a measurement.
{"material": "GaN with Y on 16.7% of the cation sites, as a (0001) film at +3% biaxial strain", "series": ["GaN with 8 X on cation sites, in a cell of 48 formula units, as a film at +3% strain: the element X changes", "Wurtzites with 8 Y on cation sites, in a cell of 48 formula units, as a film at +3% strain: the host changes", "GaN with n Y on cation sites, in a cell of 48 formula units, as a film at +3% strain: the number n changes", "GaN with 8 Y on cation sites, in a cell of 48 formula units, as a film: the strain changes"], "method": "Plane-wave PAW DFT in our DFT code, with static nuclei, in a neutral periodic cell of 48 formula units, Ga40Y8N48. Structures were searched with the learned potential PET-MAD, which also proposed the steps, and relaxed on r²SCAN+rVV10's forces at the k-point (¼, ¼, ¼). Values in r²SCAN, PBEsol and LDA are each relaxed again in that functional, on its own lattice, and HSE06's are single points on the r²SCAN+rVV10 structures. Energies, gaps and charges are taken on four k-points that include Γ, after a search for lower electronic states, which also tries spin in the main method, and in the others if the gap is narrow. A gap is between the last filled and the first empty level there, a defect's included. The smooth cutoff is centred at 570 eV, or 510 eV in HSE06. The film is a bulk cell with no surfaces, whose plane is held at this strain from the same composition's stress-free wurtzite phase (positive is tensile). Its height is free. The cations are in one fixed quasi-random arrangement. Coordinations are Hoppe's effective ones, with their weighted bond lengths. The dopants' and vacancies' sites aren't searched again in the reversed state, so it can differ in energy. Uniform reversal is a climbing elastic band on which the columns of atoms along c are held in step. The atoms are otherwise free. A barrier is its top over the starting state. That top wasn't tested for a second unstable direction, so a lower way may lie beside it. The polarisation is half the charge that a reversal moves along c, by Berry phases. Those phases, and the images' and the reversed state's energies, are at (¼, ¼, ¼). The steepest slope is the field along c at which the band's own path would run downhill throughout. Nothing is relaxed in a field, so it only estimates the intrinsic coercive field. Real films switch by nuclei and moving walls, at lower fields. The free path holds no atoms, and its barrier depends on the cell's size. It was searched with PET-MAD, on which its way between the saddles rests. The other methods have only the saddle that is highest in the main one.", "known_errors": ["The checks against measurements give mean differences, for r²SCAN+rVV10 unless another method is named. Our marks were set beforehand. A value's is in brackets, and changes between compositions or stresses have to be within 50% of their size, with 80% going the right way.", "The polarisation, against the remanent one of AlScN, AlBN, AlYN, AlGdN, GaScN and ZnMgO films: 7% off on 15 values (mark 10%); the changes are 37% off; 6 of 6 go the right way. This met our marks.", "The steepest slope of a uniform reversal's energy against its polarisation, in stress-free cells, against alloy films' coercive fields: 4.0 times as large on 9 values (mark 50%). This missed our marks. In clamped AlScN it's 6 times. Films switch by nuclei and moving walls.", "That slope's relative changes, against those of coercive fields: the changes are 39% off; 12 of 14 go the right way. This met our marks.", "Barriers have no measured values. Other dopants weren't checked, nor the effects of vacancies.", "VASP's r²SCAN+rVV10 differs by 1% on 6 barriers (of 228 meV per formula unit on average).", "In undoped crystals, on 24 barriers (of 409 meV per formula unit on average), the differences from the RPA are 3% for r²SCAN+rVV10, 4% for r²SCAN, 8% for PBEsol, 4% for LDA and 2% for HSE06.", "The free path is searched twice, the second time harder, and the lower sound one is kept. ", "Our DFT code warns that the Berry phases' mesh is coarse, but 2×2×4 k-points changed 7 polarisations by 0.2% at most.", "Another quasi-random arrangement of the dopants changed 12 uniform barriers by 4% on average, and 19 meV per formula unit at most."], "starting_state": {"r²SCAN+rVV10": {"a_A": 3.383, "c_A": 5.122, "c_over_a": 1.514, "mean_u": 0.3932, "least_and_most_buckling_of_a_column_A": [0.2, 0.63], "volume_per_cation_site_A3": 25.38, "by_element": {"Ga": {"coordination": 4.0, "bond_A": 1.984, "bader_charge_e": 1.63}, "Y": {"coordination": 4.1, "bond_A": 2.25, "bader_charge_e": 2.02}, "N": {"coordination": 3.7, "bond_A": 2.005, "bader_charge_e": -1.69}}, "mean_stress_in_the_plane_GPa": 9.1}, "gap_eV": {"r²SCAN+rVV10": 1.89, "HSE06": 2.7}}, "uniform_reversal": {"by the layered hexagonal structure": {"motion": "Each buckled layer flattens, and buckles the other way.", "barrier_meV_per_formula_unit": {"r²SCAN+rVV10": 321.4, "r²SCAN": 325.0, "PBEsol": 297.6, "LDA": 310.3, "HSE06": 328.5}, "polarisation_uC_per_cm2": {"r²SCAN+rVV10": 107.2, "r²SCAN": 107.2, "PBEsol": 107.0, "LDA": 108.6}, "steepest_slope_as_a_field_there_and_back_MV_per_cm": {"r²SCAN+rVV10": [27.8, 28.0], "r²SCAN": [28.1, 28.3], "PBEsol": [25.7, 25.8], "LDA": [27.1, 27.3]}, "reversed_state's_energy_meV_per_formula_unit": {"r²SCAN+rVV10": 0.2, "r²SCAN": 0.1, "PBEsol": 0.1, "LDA": 0.3}, "r²SCAN+rVV10": {"anions'_mean_travel_against_the_cations_A": 1.093, "effective_charge_of_an_anion_over_that_travel_e": -3.11, "images": {"charge_switched_uC_per_cm2": [0.0, 6.0, 17.2, 35.0, 56.8, 81.4, 107.4, 133.0, 157.4, 179.2, 197.1, 208.4, 214.3], "energy_meV_per_formula_unit": [0.0, 11.4, 50.0, 123.6, 215.7, 292.3, 321.7, 293.3, 217.8, 125.2, 50.7, 11.4, 0.2], "largest_force_left_eV_per_A": 0.03}}, "top": {"r²SCAN+rVV10": {"a_A": 3.383, "c_A": 4.827, "c_over_a": 1.427, "mean_u": 0.5002, "least_and_most_buckling_of_a_column_A": [-0.02, 0.0], "volume_per_cation_site_A3": 23.92, "by_element": {"Ga": {"coordination": 3.4, "bond_A": 1.933, "bader_charge_e": 1.66}, "Y": {"coordination": 4.5, "bond_A": 2.227, "bader_charge_e": 2.0}, "N": {"coordination": 3.2, "bond_A": 1.956, "bader_charge_e": -1.72}}, "mean_stress_in_the_plane_GPa": -3.7}, "gap_eV": {"r²SCAN+rVV10": 1.68, "HSE06": 2.45}}}}, "lowest_free_path_found": {"search": "PET-MAD relaxed 10 paths, towards 1 reversed state. The one that was kept, by its r²SCAN+rVV10 top, began as the route by the layered hexagonal structure, taken by single columns. It has 17 high summits in PET-MAD, of which r²SCAN+rVV10 refined 1.", "barrier_meV_per_formula_unit": {"r²SCAN+rVV10": 76.3, "r²SCAN": 72.5, "PBEsol": 72.3, "LDA": 76.7, "HSE06": 71.5}, "r²SCAN+rVV10": {"barrier_eV_per_cell": 3.66, "barrier_over_the_lowest_uniform_one": 0.24, "columns_at_the_top": {"under a fifth of the way": 8, "on their way": 1, "over four fifths of the way": 15}}, "top": {"r²SCAN+rVV10": {"a_A": 3.383, "c_A": 5.176, "c_over_a": 1.53, "mean_u": 0.5281, "least_and_most_buckling_of_a_column_A": [-0.66, 0.65], "volume_per_cation_site_A3": 25.65, "by_element": {"Ga": {"coordination": 3.9, "bond_A": 1.976, "bader_charge_e": 1.63}, "Y": {"coordination": 4.2, "bond_A": 2.259, "bader_charge_e": 2.02}, "N": {"coordination": 3.7, "bond_A": 1.996, "bader_charge_e": -1.7}}, "mean_stress_in_the_plane_GPa": 7.9}, "gap_eV": {"r²SCAN+rVV10": 1.72, "HSE06": 2.52}}}, "changes": {"from": "GaN with Y on 16.7% of the cation sites, as a (0001) film at 0% biaxial strain", "the barrier to uniform reversal by the layered hexagonal structure, in meV per formula unit": {"r²SCAN+rVV10": -125.3, "r²SCAN": -114.5, "PBEsol": -122.6, "LDA": -131.9, "HSE06": -116.7, "methods_agree_on_the_sign": "yes"}, "the barrier on the lowest free path found, in meV per formula unit": {"r²SCAN+rVV10": -19.0, "r²SCAN": -17.1, "PBEsol": -17.5, "LDA": -19.6, "HSE06": -16.0, "methods_agree_on_the_sign": "yes"}, "the polarisation that reverses by the layered hexagonal structure, in μC/cm²": {"r²SCAN+rVV10": -13.5, "r²SCAN": -12.9, "PBEsol": -13.5, "LDA": -14.2, "methods_agree_on_the_sign": "yes"}}, "r²SCAN+rVV10_structure_at_the_top_by_the_layered_hexagonal_structure": {"cell_A": [[10.149, 0.0, 0.0], [0.0, 11.719, 0.0], [0.0, 0.0, 9.653]], "fractional_positions": {"Ga": "0.0011 0.0021 0.9701; 0.1620 0.2468 0.9695; 0.9981 0.1630 0.2216; 0.1645 0.4097 0.2138; 0.9927 0.0000 0.4763; 0.1548 0.2474 0.4758; 0.9945 0.1676 0.7255; 0.1581 0.4080 0.7287; 0.0052 0.5017 0.9668; 0.1602 0.7568 0.9686; 0.0081 0.6746 0.2204; 0.1617 0.9258 0.2140; 0.9950 0.5016 0.4804; 0.1572 0.7539 0.4751; 0.9967 0.6675 0.7268; 0.1567 0.9233 0.7302; 0.3281 0.0010 0.9704; 0.4990 0.2483 0.9758; 0.3276 0.1706 0.2156; 0.4982 0.4008 0.2200; 0.5047 0.2453 0.4730; 0.3282 0.1626 0.7310; 0.3306 0.4927 0.9704; 0.4996 0.7513 0.9672; 0.4971 0.9288 0.2223; 0.5057 0.7533 0.4798; 0.5053 0.9212 0.7232; 0.8341 0.2552 0.9691; 0.6676 0.1617 0.2305; 0.6740 0.9973 0.4750; 0.8331 0.2486 0.4789; 0.6707 0.1622 0.7175; 0.8394 0.4205 0.7258; 0.6684 0.5014 0.9747; 0.8421 0.7474 0.9726; 0.8419 0.9195 0.2279; 0.6718 0.4999 0.4744; 0.8386 0.7509 0.4762; 0.6793 0.6736 0.7260; 0.8384 0.9155 0.7200", "Y": "0.3296 0.0034 0.4747; 0.5114 0.4070 0.7290; 0.3272 0.6660 0.2164; 0.3262 0.4856 0.4695; 0.3299 0.6722 0.7256; 0.6705 0.0004 0.9731; 0.8409 0.4146 0.2236; 0.6686 0.6731 0.2237", "N": "0.0005 0.0050 0.2190; 0.1582 0.2463 0.2082; 0.9969 0.1620 0.4832; 0.1370 0.4036 0.4722; 0.9947 0.0049 0.7277; 0.1626 0.2440 0.7373; 0.9927 0.1673 0.9643; 0.1655 0.4130 0.9708; 0.0236 0.5156 0.2175; 0.1546 0.7681 0.2042; 0.0020 0.6634 0.4840; 0.1448 0.9116 0.4731; 0.0024 0.5005 0.7299; 0.1465 0.7637 0.7397; 0.0007 0.6643 0.9634; 0.1652 0.9235 0.9713; 0.3294 0.0064 0.2225; 0.5002 0.2385 0.2213; 0.3282 0.1907 0.4701; 0.5229 0.4060 0.4774; 0.3282 0.9976 0.7226; 0.4993 0.2229 0.7265; 0.3319 0.1664 0.9763; 0.4979 0.4147 0.9706; 0.3336 0.4744 0.2248; 0.4953 0.7733 0.2193; 0.3299 0.6813 0.4741; 0.5174 0.9134 0.4833; 0.3180 0.4865 0.7157; 0.5211 0.7585 0.7278; 0.3324 0.6612 0.9712; 0.4818 0.9124 0.9624; 0.6690 0.9984 0.2238; 0.8335 0.2318 0.2373; 0.6677 0.1614 0.4755; 0.8332 0.4184 0.4757; 0.6757 0.9993 0.7243; 0.8304 0.2548 0.7110; 0.6696 0.1856 0.9726; 0.8397 0.4183 0.9735; 0.6477 0.4897 0.2089; 0.8546 0.7596 0.2402; 0.6683 0.6640 0.4755; 0.8340 0.9166 0.4714; 0.6886 0.5135 0.7400; 0.8386 0.7543 0.7087; 0.6717 0.6720 0.9736; 0.8532 0.9054 0.9767"}}, "run_times": ["one route's r²SCAN+rVV10 relaxations and elastic bands in our DFT code, with starts and steps from PET-MAD (96 atoms): 799 s on 8 vCPUs (Intel Xeon).", "a search for paths with PET-MAD, and its r²SCAN+rVV10 saddles in our DFT code, 2 runs (96 atoms): 2,889 to 7,373 s each on 16 vCPUs (Intel Xeon).", "r²SCAN+rVV10 single points in our DFT code, with a search for lower electronic states and Bader charges (96 atoms): 542 s on 8 vCPUs (AMD EPYC).", "the phases, bands and saddle relaxed again in r²SCAN, in our DFT code, with steps from PET-MAD (96 atoms): 576 s on 8 vCPUs (Intel Xeon).", "r²SCAN single points in our DFT code, with a search for lower electronic states (96 atoms): 792 s on 8 vCPUs (Intel Xeon).", "the phases, bands and saddle relaxed again in PBEsol, in our DFT code, with steps from PET-MAD (96 atoms): 1,014 s on 8 vCPUs (Intel Xeon).", "PBEsol single points in our DFT code, with a search for lower electronic states (96 atoms): 264 s on 8 vCPUs (Intel Xeon).", "the phases, bands and saddle relaxed again in LDA, in our DFT code, with steps from PET-MAD (96 atoms): 415 s on 8 vCPUs (Intel Xeon).", "LDA single points in our DFT code, with a search for lower electronic states (96 atoms): 83 s on 8 vCPUs (AMD EPYC).", "HSE06 single points in our DFT code, with a search for lower electronic states (96 atoms): 31 s on one H100.", "r²SCAN+rVV10 single points in our DFT code, with a search for lower electronic states and Berry phases (96 atoms): 762 s on 8 vCPUs (Intel Xeon).", "r²SCAN single points in our DFT code, with a search for lower electronic states and Berry phases (96 atoms): 835 s on 8 vCPUs (Intel Xeon).", "PBEsol single points in our DFT code, with a search for lower electronic states and Berry phases (96 atoms): 247 s on 8 vCPUs (Intel Xeon).", "LDA single points in our DFT code, with a search for lower electronic states and Berry phases (96 atoms): 157 s on 8 vCPUs (Intel Xeon)."]}